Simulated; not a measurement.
{"property": "core-level binding energies and their shifts (XPS)", "surface": "amorphous SiO₂ with 4.1 F per nm²", "species": "BuPO3H2 (butylphosphonic acid), adsorbed whole. 1 of its O is bonded to 1 Si of the surface. It donates 2 hydrogen bonds.", "structure_from": "r²SCAN+rVV10 in our DFT code relaxed it, after a search with a learned potential. It's the lowest structure found in which the adsorbate stays whole, and its reactions, which may lead lower, weren't searched for. In that functional it lies at -1.40 eV from the clean slab and the free adsorbate.", "series": ["Core levels after adsorption of butyl compounds, BuX, on amorphous SiO₂ with 4.1 F per nm², changing the head group X", "Core levels after adsorption of BuPO3H2 on amorphous SiO₂, changing how the surface is ended"], "slab": "The slab was cut from a glass that the learned potential PET-MAD-S 1.6 quenched from the melt, and that r²SCAN+rVV10 relaxed to zero stress. Its lower part is held, and the cut bonds there are capped with H or OH. That potential chose which silanols to condense, and annealed the top, and r²SCAN+rVV10 then chose among several forms. F took the place of every silanol's OH, and one Si bears two. Here its cell has 57 O, 29 Si, 17 H, 6 F, 4 C and P in all, on 1.45 nm², which makes 0.69 of the added species per nm². This is one patch of 1.5 nm² of one glass, whose sites differ from each other and from other patches'. It has strained small rings, and hollows about 5 Å deep. Its highest filled level lies at its back. The clean face is metastable, as a rearranged form of a slab of 95 atoms lies about 1.6 eV lower in r²SCAN+rVV10.", "definition": "A binding energy is the energy that takes one electron out of that atom's core shell, with the other electrons relaxed and the nuclei held, as in the main line of an X-ray photoelectron spectrum (XPS). It counts from the clean face's vacuum level, with the substrate's own lines held where they are on the clean face, as spectra are aligned in practice. A measured spectrum counts from the sample's Fermi level, and so lies several eV lower, so it's the distances between the lines here, the substrate's included, that compare with one. A shift is this line less the other, so that a positive one is a higher binding energy. Its initial-state part is the change in the depth of the shell's Kohn–Sham level without a hole, and its final-state part is the rest, which is negative where the hole is better screened. Satellites, multiplets and vibrations are left out.", "method": "Plane-wave PAW DFT in VASP 6.6.1, in r²SCAN, HSE06 and PBEsol, all on that one structure, with a cutoff of 450 eV, real-space projectors, Gaussian smearing of 0.05 eV, the Γ point, and the Coulomb kernel cut off across the vacuum. The PAW files are O, Si_GW, H, F, C and P_GW. Each energy is the difference of two self-consistent total energies, with and without the hole (ΔSCF). The hole is spherical and has no spin, and the rest of the core is frozen. The runs have no spin. The electron leaves the slab. Our own classical correction turns the thin slab, with a hole in every cell, into a thick solid with one hole. It treats the hole as a charge in a layered dielectric (after Komsa and Pasquarello, Phys. Rev. Lett. 110, 095505, 2013), whose permittivity is the slab's own answer to a field in r²SCAN. With a hole the bands' fillings are held, with few or no empty bands, so VASP's warnings of too few bands and of their order are expected. The energy is minimised until a step gains under 3 meV, or for at most 16 steps (twice, if those still gain over 30), in PBEsol from the ground state's orbitals, and then in each other functional from the last one's. That aims at the state which grows out of the ground state, though where the hole pulls an empty level down, electrons can drift into it. Charges are Bader's, from critic2, and count the hole's own. They're only a rough guide to a shift, since a hole makes its atom's basin swell, and the border between two atoms of one element moves easily. So a species' gain of Bader electrons overstates what the hole draws from the slab, most of all where its atom is bonded to the surface. A bond here is a distance within about 0.4 Å of the sum of two covalent radii.", "scale": "The calculation gives only differences, so each functional is made to match one measured line of each element, which no shift depends on: P 2p3/2 at 137.04 eV in PH3 gas (our estimate from the 136.87 eV of Perry et al., 1974, on a later calibration); O 1s at 539.9 eV in H2O gas (as given by Ozaki et al., 2016); C 1s at 290.84 eV in CH4 gas (as given by Wang and Chong, 2025); Si 2p3/2 at 107.1 eV in SiH4 gas (our estimate from the 107.3 eV that Ozaki et al., 2016 give for Si 2p, which we take for the doublet's centre).", "known_errors": "Our lab check was on OH, water and small molecules on oxides, half of them on TiO₂. r²SCAN missed 14 measured shifts between two lines of one element in one sample by 0.30 eV on average, or 11% of their mean size (HSE06 by 0.31 eV and PBEsol by 0.29 eV), and by 1.1 at most, and had the right sign in 14 of the 14 of 0.2 eV or more. It missed 4 distances between lines of unlike elements by 0.34 eV on average, or 0.16% (HSE06 by 0.26 eV and PBEsol by 0.53 eV), and by 0.5 at most. That met our own marks. It had no case like this one, with such a species on this sort of substrate, so these values' errors may be larger. On the molecules by which we chose the PAW files, r²SCAN's shifts differed on average from those of all-electron PySCF, whose whole core relaxes, by 0.25 eV for P (7%; 6 molecules; 0.10 eV in the final-state part alone), 0.03 eV for O (2%; 8 molecules; 0.05 eV in the final-state part alone), 0.05 eV for C (1%; 10 molecules; 0.03 eV in the final-state part alone) and 0.18 eV for Si (7%; 6 molecules; 0.11 eV in the final-state part alone). In tests on a few insulators and semiconductors, a line moved by 0.03 eV on average and 0.16 at most with the holes twice as far apart, at the same coverage (21 holes, in PBEsol); by 0.03 eV on average and 0.10 at most with a thicker slab (9 holes, in PBEsol); by 0.01 eV on average and 0.08 at most with a finer k-mesh (15 holes, in PBEsol); by 0.03 eV on average and 0.13 at most with a cutoff of 600 eV and exact projectors (9 holes, in r²SCAN). Between our thin slabs of one compound, the distance of the substrate's own lines from each other varies by up to about 0.4 eV (0.7 in SrTiO₃). No shift of a surface species from a free molecule was checked against measurements, and such a one also has the error of the face's vacuum level. The lines are for this coverage, and include the field of the species in the other cells. In three PBEsol tests outside metals, a quarter of the coverage moved a line by 0.14 to 0.37 eV, or 14 to 27% of the species' change to the vacuum level. A line also depends on its structure: bonds 0.02 Å shorter moved one molecule's Hf 4f by 0.22 eV.", "substrate": {"about": "Its own lines are of a hole on one atom near the clean slab's middle, which is only 5 Å under its outermost atoms, moved by their initial-state shifts to the mean of that element's atoms there.", "binding_energy_eV": {"Si 2p3/2": {"r²SCAN": 109.51, "HSE06": 109.57, "PBEsol": 109.25}, "O 1s": {"r²SCAN": 538.8, "HSE06": 538.8, "PBEsol": 538.77}}, "standard_deviation_of_those_atoms'_levels_in_r²SCAN_eV": {"Si": 0.17, "O": 0.17}, "electronic_permittivity_in_the_slab's_middle_in_r²SCAN": 2.3, "change_of_the_vacuum_level_from_the_clean_face's_in_r²SCAN_eV": -0.8}, "lines": [{"line": "P 2p3/2", "atom": "P1", "which_is": "P in BuPO3H2, bonded to 3 O and C", "atoms_like_it_with_itself": 1, "bond_lengths_ang": {"O": [1.52, 1.56, 1.56], "C": [1.78]}, "height_over_the_clean_face's_outermost_heavy_atom_ang": -1.5, "binding_energy_eV": {"r²SCAN": 140.92, "HSE06": 141.06, "PBEsol": 140.56}, "shifts": [{"from": "free BuPO3H2's P bonded to 3 O and C", "eV": {"r²SCAN": 1.67, "HSE06": 1.69, "PBEsol": 1.53}, "initial-state_part_in_r²SCAN_eV": 2.59, "final-state_part_in_r²SCAN_eV": -0.92}], "in_r²SCAN": {"bader_charge_without_and_with_the_hole_e": [3.46, 2.79], "species'_gain_of_bader_electrons_with_the_hole": 0.12, "correction_for_the_hole's_images_already_included_eV": 2.2}}, {"line": "O 1s", "atom": "O2", "which_is": "O in BuPO3H2, bonded to P, and to Si of the surface", "atoms_like_it_with_itself": 1, "bond_lengths_ang": {"P": [1.52], "surface Si": [1.74]}, "height_over_the_clean_face's_outermost_heavy_atom_ang": -1.9, "binding_energy_eV": {"r²SCAN": 539.37, "HSE06": 539.36, "PBEsol": 539.3}, "shifts": [{"from": "the substrate's own line", "eV": {"r²SCAN": 0.57, "HSE06": 0.56, "PBEsol": 0.53}, "initial-state_part_in_r²SCAN_eV": 0.69, "final-state_part_in_r²SCAN_eV": -0.12}, {"from": "free BuPO3H2's O bonded to P", "eV": {"r²SCAN": 2.66, "HSE06": 2.66, "PBEsol": 2.48}, "initial-state_part_in_r²SCAN_eV": 3.43, "final-state_part_in_r²SCAN_eV": -0.77}], "in_r²SCAN": {"bader_charge_without_and_with_the_hole_e": [-1.57, -0.89], "species'_gain_of_bader_electrons_with_the_hole": 0.15, "correction_for_the_hole's_images_already_included_eV": 2.16}}, {"line": "C 1s", "atom": "C3", "which_is": "C in BuPO3H2, bonded to 2 H, C and P", "atoms_like_it_with_itself": 1, "bond_lengths_ang": {"H": [1.09, 1.1], "C": [1.53], "P": [1.78]}, "height_over_the_clean_face's_outermost_heavy_atom_ang": 0.0, "binding_energy_eV": {"r²SCAN": 291.76, "HSE06": 291.85, "PBEsol": 291.74}, "shifts": [{"from": "free BuPO3H2's C bonded to 2 H, C and P", "eV": {"r²SCAN": 0.92, "HSE06": 0.94, "PBEsol": 0.83}, "initial-state_part_in_r²SCAN_eV": 1.64, "final-state_part_in_r²SCAN_eV": -0.72}], "in_r²SCAN": {"bader_charge_without_and_with_the_hole_e": [-0.67, -1.42], "species'_gain_of_bader_electrons_with_the_hole": 0.08, "correction_for_the_hole's_images_already_included_eV": 2.3}}, {"line": "O 1s", "atom": "O4", "which_is": "O in BuPO3H2, bonded to H and P", "atoms_like_it_with_itself": 1, "bond_lengths_ang": {"H": [1.0], "P": [1.56]}, "hydrogen_bonds": ["donated to O, 1.74 Å from the H"], "height_over_the_clean_face's_outermost_heavy_atom_ang": -2.7, "binding_energy_eV": {"r²SCAN": 539.81, "HSE06": 539.83, "PBEsol": 539.68}, "shifts": [{"from": "the substrate's own line", "eV": {"r²SCAN": 1.01, "HSE06": 1.03, "PBEsol": 0.91}, "initial-state_part_in_r²SCAN_eV": 0.95, "final-state_part_in_r²SCAN_eV": 0.06}, {"from": "free BuPO3H2's O bonded to H and P", "eV": {"r²SCAN": 0.34, "HSE06": 0.37, "PBEsol": 0.25}, "initial-state_part_in_r²SCAN_eV": 1.51, "final-state_part_in_r²SCAN_eV": -1.17}], "in_r²SCAN": {"bader_charge_without_and_with_the_hole_e": [-1.45, -0.85], "species'_gain_of_bader_electrons_with_the_hole": 0.12, "correction_for_the_hole's_images_already_included_eV": 2.14}}, {"line": "O 1s", "atom": "O5", "which_is": "O in BuPO3H2, bonded to H and P", "atoms_like_it_with_itself": 1, "bond_lengths_ang": {"H": [0.97], "P": [1.56]}, "hydrogen_bonds": ["donated to F, 1.72 Å from the H"], "height_over_the_clean_face's_outermost_heavy_atom_ang": -1.3, "binding_energy_eV": {"r²SCAN": 540.44, "HSE06": 540.45, "PBEsol": 540.31}, "shifts": [{"from": "the substrate's own line", "eV": {"r²SCAN": 1.64, "HSE06": 1.65, "PBEsol": 1.53}, "initial-state_part_in_r²SCAN_eV": 1.32, "final-state_part_in_r²SCAN_eV": 0.32}, {"from": "free BuPO3H2's O bonded to H and P", "eV": {"r²SCAN": 0.95, "HSE06": 0.97, "PBEsol": 0.85}, "initial-state_part_in_r²SCAN_eV": 1.87, "final-state_part_in_r²SCAN_eV": -0.92}], "in_r²SCAN": {"bader_charge_without_and_with_the_hole_e": [-1.43, null], "species'_gain_of_bader_electrons_with_the_hole": 0.1, "correction_for_the_hole's_images_already_included_eV": 2.21}}, {"line": "C 1s", "atom": "C6", "which_is": "C in BuPO3H2, bonded to 2 H and 2 C", "atoms_like_it_with_itself": 1, "bond_lengths_ang": {"H": [1.09, 1.1], "C": [1.52, 1.52]}, "height_over_the_clean_face's_outermost_heavy_atom_ang": 1.0, "binding_energy_eV": {"r²SCAN": 291.03, "HSE06": 291.07, "PBEsol": 291.02}, "shifts": [{"from": "free BuPO3H2's C bonded to 2 H and 2 C (the one at 290.71 eV in r²SCAN, 1.52 and 1.52 Å from its heavy neighbours)", "eV": {"r²SCAN": 0.32, "HSE06": 0.33, "PBEsol": 0.26}, "initial-state_part_in_r²SCAN_eV": 0.94, "final-state_part_in_r²SCAN_eV": -0.62}], "in_r²SCAN": {"bader_charge_without_and_with_the_hole_e": [0.04, -1.05], "species'_gain_of_bader_electrons_with_the_hole": 0.05, "correction_for_the_hole's_images_already_included_eV": 2.44}}, {"line": "C 1s", "atom": "C7", "which_is": "C in BuPO3H2, bonded to 2 H and 2 C", "atoms_like_it_with_itself": 1, "bond_lengths_ang": {"H": [1.09, 1.1], "C": [1.52, 1.53]}, "height_over_the_clean_face's_outermost_heavy_atom_ang": -0.3, "binding_energy_eV": {"r²SCAN": 291.28, "HSE06": 291.33, "PBEsol": 291.24}, "shifts": [{"from": "free BuPO3H2's C bonded to 2 H and 2 C (the one at 290.77 eV in r²SCAN, 1.52 and 1.53 Å from its heavy neighbours)", "eV": {"r²SCAN": 0.5, "HSE06": 0.52, "PBEsol": 0.42}, "initial-state_part_in_r²SCAN_eV": 1.24, "final-state_part_in_r²SCAN_eV": -0.74}], "in_r²SCAN": {"bader_charge_without_and_with_the_hole_e": [0.07, -1.04], "species'_gain_of_bader_electrons_with_the_hole": 0.06, "correction_for_the_hole's_images_already_included_eV": 2.31}}, {"line": "C 1s", "atom": "C8", "which_is": "C in BuPO3H2, bonded to 3 H and C", "atoms_like_it_with_itself": 1, "bond_lengths_ang": {"H": [1.09, 1.09, 1.09], "C": [1.52]}, "height_over_the_clean_face's_outermost_heavy_atom_ang": 0.8, "binding_energy_eV": {"r²SCAN": 290.62, "HSE06": 290.64, "PBEsol": 290.59}, "shifts": [{"from": "free BuPO3H2's C bonded to 3 H and C", "eV": {"r²SCAN": -0.01, "HSE06": 0.0, "PBEsol": -0.07}, "initial-state_part_in_r²SCAN_eV": 0.68, "final-state_part_in_r²SCAN_eV": -0.69}], "in_r²SCAN": {"bader_charge_without_and_with_the_hole_e": [0.02, -1.08], "species'_gain_of_bader_electrons_with_the_hole": 0.05, "correction_for_the_hole's_images_already_included_eV": 2.41}}, {"line": "Si 2p3/2", "atom": "Si9", "which_is": "surface Si bonded to 4 O, and to O of the species", "atoms_like_it_with_itself": 1, "bond_lengths_ang": {"O": [1.67, 1.67, 1.71, 1.79], "species O": [1.74]}, "height_over_the_clean_face's_outermost_heavy_atom_ang": -3.1, "binding_energy_eV": {"r²SCAN": 109.56, "HSE06": 109.61, "PBEsol": 109.27}, "shifts": [{"from": "the substrate's own line", "eV": {"r²SCAN": 0.05, "HSE06": 0.05, "PBEsol": 0.02}, "initial-state_part_in_r²SCAN_eV": 0.27, "final-state_part_in_r²SCAN_eV": -0.22}], "in_r²SCAN": {"bader_charge_without_and_with_the_hole_e": [3.25, 3.45], "correction_for_the_hole's_images_already_included_eV": 2.1}}], "agreement_of_the_functionals": {"shifts_whose_sign_they_agree_on": 10, "shifts_whose_sign_they_disagree_on": 0, "other_shifts_within_0.1_eV_of_zero_in_one_or_more": 2, "their_mean_span": "0.10 eV, or 12% of the shifts' mean size"}, "clean_face's_top_atoms'_binding_energies_in_r²SCAN_eV": ["Si bonded to F and 3 O, 1.6 Å deep: 109.78", "O bonded to 2 Si, 2.7 Å deep: 538.83", "Si bonded to 2 F and 2 O, 1.5 Å deep: 110.30", "Si bonded to 4 O, 2.1 Å deep: 109.64"], "structure": {"about": "In Å, with z along the outward normal. The atoms with lines are numbered, and the rest of the species and the slab's nearest atoms follow.", "cell_ang": [[12.048, 0.0, 0.0], [-0.184, 12.041, 0.0], [0.0, 0.0, 22.0]], "atoms": ["P1 0.00 0.00 0.00", "O2 -1.25 0.78 -0.40", "C3 -0.23 -0.93 1.50", "O4 0.43 -0.97 -1.14", "O5 1.09 1.09 0.20", "C6 -1.06 -3.06 2.56", "C7 -0.99 -2.24 1.28", "C8 -1.66 -4.44 2.32", "Si9 -2.50 0.74 -1.60", "H -2.66 -4.37 1.90", "H -1.04 -5.01 1.62", "H -1.73 -5.02 3.24", "H -0.05 -3.17 2.97", "H -1.65 -2.52 3.31", "H -0.48 -2.83 0.51", "H -2.00 -2.04 0.91", "H -0.73 -0.28 2.22", "H 0.77 -1.14 1.89", "H 1.96 0.82 0.56", "H -0.40 -1.21 -1.63", "O -2.28 1.03 -3.22", "O -3.90 0.34 -0.79", "O -2.71 2.43 -1.42", "F -8.46 0.58 1.06", "O -2.10 -0.97 -1.89", "F -4.97 -4.33 1.22", "F 2.76 9.77 1.40", "Si -2.62 -2.09 -2.92", "O 0.58 5.38 0.40", "O -1.98 -3.51 -2.40", "Si -7.28 0.33 0.01", "Si -4.44 0.97 0.58", "Si -0.97 1.55 -3.97", "O -7.89 0.56 -1.44", "O 2.55 2.55 -1.99", "Si -3.05 3.33 -0.15", "O 0.44 -1.71 -4.50", "O -1.20 6.19 -1.30", "O 2.91 9.58 -1.15", "O 1.93 7.62 0.31", "O 0.30 1.60 -2.94", "F -4.26 -0.06 1.76", "Si -0.59 4.86 -0.58", "O -3.67 2.34 1.00"]}, "run_times": ["the ground state of a slab in VASP, in PBEsol and then r²SCAN and then HSE06, with its answer to a field (114 atoms): 859 s on 16 vCPUs (Intel Xeon).", "a core hole of a slab in VASP, in PBEsol and then r²SCAN and then HSE06, 9 runs (114 atoms): 421 to 780 s each on 16 vCPUs (AMD EPYC, Intel Xeon)."]}